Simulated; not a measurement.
{"formula": "CdFeSn(PO4)3", "space_group": "R3c", "property": "magnetic ground state among collinear orders", "method": {"name": "r²SCAN+U (U = 2.5 eV on Fe)", "program": "dft", "known_error": "On oxides and halides with a U in our tests, it told rightly whether a magnet has a net moment or is an antiferromagnet in 158 of 184, missed measured ordered moments by 0.3 μB on average, and gave an order to 10 of 11 that really have none. Its competing phases and elements may have used any of our builds. Put on one zero, their energies agreed within 0.13 meV per atom in nine of ten, but about one magnetic run in fifty ended in another state."}, "notes": ["The moments are spins alone, and a site's is that within a sphere whose radius is about 0.4 of its atom's shortest bond.", "A label such as O1 counts that element's sites, in the structure's order.", "The values with spin–orbit coupling rest on a further run, with no atom moved and the spins started along c. All the others leave it out.", "In our tests on oxides, the gap in r²SCAN with a U missed measured ones by 0.5 eV on average, and was about as often too wide as too narrow."], "caution": "Some of these results are doubtful; see the notes after them.", "values": {"magnetic_order": "antiferromagnetic", "kind_of_order_is_decided_in_this_method": true, "net_moment_μB_per_formula_unit": 0.0, "site_moments_μB": {"Fe": [4.04, -4.04], "O1": [0.08, -0.08], "O4": [0.05, -0.05]}, "with_spin_orbit": {"sizes_of_spin_moments_μB": {"Fe": 4.04}}, "without_it_on_the_same_k_points": {"sizes_of_spin_moments_μB": {"Fe": 4.04}}, "list_of_orders": [{"order": "the ground state's order (spins opposed in all of the Fe–Fe pairs at 6.16 Å)", "energy_meV_per_magnetic_atom": -16.9}, {"order": "spins opposed in 2/3 of the Fe–Fe pairs at 6.16 Å", "energy_meV_per_magnetic_atom": -11.3}, {"order": "spins opposed in half of the Fe–Fe pairs at 6.16 Å", "energy_meV_per_magnetic_atom": -8.5}, {"order": "spins opposed in 1/3 of the Fe–Fe pairs at 6.16 Å", "energy_meV_per_magnetic_atom": -5.7}, {"order": "parallel spins", "energy_meV_per_magnetic_atom": 0}]}, "structure": {"cell": {"a": 8.645, "c": 21.684}, "sites": [["Cd", "6a", 0, 0, -0.0007], ["Fe", "6a", 0, 0, 0.1437], ["Sn", "6a", 0, 0, 0.3508], ["P", "18b", 0.0019, 0.2944, 0.2458], ["O", "18b", 0.0015, 0.1948, 0.1885], ["O", "18b", 0.0162, 0.1834, 0.9152], ["O", "18b", 0.1378, 0.4601, 0.9726], ["O", "18b", 0.1692, 0.4802, 0.2451]], "relaxed_in": "r²SCAN+U (U = 2.5 eV on Fe)", "starting_structure": "a calculated one from the Materials Project"}, "ground_state": {"method": "r²SCAN+U", "program": "dft", "energy_above_hull_meV_per_atom": 0}, "notes_on_the_results": {"notes": ["By their coarse meshes of k-points, the list's energies can be several meV off.", "Spins are opposed in all of the Fe–Fe pairs at 6.16 Å and in none at 8.64 Å. The spins form alternating (001) layers, 3.6 Å apart. With its spins parallel, the net moment is 5.00 μB per formula unit, which counts the spin outside the spheres too.", "This is the lowest state found from six collinear starts. The list's distances and energies, per Fe, are from rougher runs with fewer k-points, on the structure relaxed from parallel spins. With the full k-points, and relaxed only where that promised a gain, this state lies 16.9 meV per Fe below parallel spins. Relaxing this order promised next to no gain, so its structure is the one to which the parallel start relaxed. The list leaves out the state without moments, which lies at +3335."]}}